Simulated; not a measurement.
{"formula": "Sr2TcO4", "space_group": "I4/mmm", "property": "Bader charges", "method": {"name": "r²SCAN, with Bader's analysis of the density", "program": "our DFT code", "known_error": "In our tests on over 100 crystals, our DFT code's and VASP's mean charges of an element differed by 0.01 e in the median, and by about 0.3 e at most, in perchlorates, where our DFT code's match a calculation with all the electrons."}, "notes": ["Sites are numbered by element in the order of the structure's list, and are given only where an element's atoms differ by 0.05 e or more.", "A Bader charge is not an oxidation state: in a salt it's usually smaller, and in an alloy it also counts how the atoms share the space.", "Our own script averages the atoms' charges, and gives any maximum of the density on a bond between two like atoms of a non-metal or metalloid to those atoms.", "The remaining notes are on the crystal's structure and ground state.", "r²SCAN can choose the wrong magnetic order, or give one to a crystal that really has none."], "caution": "The crystal's structure or ground state is in some doubt; see the notes after the results.", "values": {"mean_charges_e": {"Sr": 1.6, "Tc": 2.07, "O": -1.32}, "charges_of_unlike_sites_e": {"O1": -1.25, "O2": -1.38}, "mean_basin_volumes_Å3": {"Sr": 16.5, "Tc": 10.0, "O": 13.7}}, "structure": {"cell": {"a": 3.925, "c": 12.677}, "sites": [["Sr", "4e", 0, 0, 0.3538], ["Tc", "2a", 0, 0, 0], ["O", "4c", 0, 0.5, 0], ["O", "4e", 0, 0, 0.1619]], "relaxed_in": "r²SCAN", "starting_structure": "a calculated one from the Materials Project"}, "ground_state": {"method": "r²SCAN", "program": "our DFT code", "energy_above_hull_meV_per_atom": 0, "magnetic_order": "antiferromagnetic"}, "notes_on_the_results": {"notes": ["The remaining notes are on the crystal's structure and ground state.", "Without a U, the gap in r²SCAN of a compound with moments on an open d shell can be several times too narrow."]}, "run_times": {"this_property": ["Our DFT code, r²SCAN single point with Bader charges (14 atoms, 200 k-points, spin-polarised): 14 s on 16 vCPUs (AMD EPYC)."]}}